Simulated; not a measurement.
{"formula": "CuP2", "space_group": "P2_1/c", "property": "relaxed structure and ground state", "method": {"name": "PBE0", "program": "dft", "in_general": "The crystal is relaxed with density functional theory in a plane-wave PAW code, using PBE0, a hybrid functional with a quarter of exact exchange, with spin. DFT starts from a learned potential's guess (PET-MAD or PET-OMat) where that lies near the starting structure, and from the starting structure too where the guess goes far. A few collinear magnetic orders are tried wherever a moment survives, and the relaxation keeps the starting symmetry unless such an order lowers it. All this is at 0 K, for perfectly ordered crystals, without zero-point energy, spin–orbit coupling, a Hubbard U or long-range dispersion forces. Here r²SCAN relaxes each crystal first and searches its magnetic orders. PBE0 then relaxes it again on a coarser k-mesh, and its energy is corrected to the usual mesh by the change that r²SCAN shows between the two. In HSE06, where we tested it, that leaves an error of about 2 meV per atom in an insulator, and up to 20 in a metal. Where both functionals give a crystal no moments and a gap of over 0.15 eV, and r²SCAN shows that the coarser mesh displaces its structure, that is corrected in the same way."}, "structure": {"cell": {"a": 5.805, "b": 4.812, "c": 7.53, "beta": 112.55}, "sites": [["Cu", "4e", 0.1467, 0.0399, 0.4186], ["P", "4e", 0.2504, 0.7221, 0.6998], ["P", "4e", 0.4079, 0.1121, 0.0817]], "relaxed_in": "PBE0", "starting_structure": "a measured one from the Crystallography Open Database", "before_relaxation": {"space_group": "P2_1/c", "cell": {"a": 5.802, "b": 4.807, "c": 7.525, "beta": 112.68}, "sites": [["Cu", "4e", 0.1435, 0.0395, 0.4158], ["P", "4e", 0.2493, 0.7212, 0.6989], ["P", "4e", 0.4066, 0.1147, 0.0805]]}}, "values": {"volume_Å3_per_atom": 16.19, "density_g_per_cm3": 4.29, "formation_energy_eV_per_atom": -0.198, "band_gap_eV": 2.2, "least_direct_gap_eV": 2.26, "magnetic_order": "none"}, "measured": ["Measured at an unlisted temperature: a = 5.802 Å, b = 4.807 Å, c = 7.525 Å and β = 112.68° (Acta Chemica Scandinavica 19, 229, 1965; COD 1541349). The relaxed volume is 0.3% larger. In the measured cell, the relaxed fractional coordinates put every atom within 0.03 Å of its measured place."], "notes_on_the_results": {"notes": ["Relaxed CuP₂: space group P2_1/c, 12 atoms in the primitive cell, 16.19 Å³ per atom, 4.29 g/cm³", "Neighbours: Cu has 4 P at 2.28 to 2.49 Å and 1 Cu at 2.48 Å [CuP₄, with angles of 96 to 119°]. P1 has 2 P at 2.19 and 2.20 Å and 3 Cu (1 at 2.33, 1 at 2.42 and 1 at 2.49 Å). P2 has 3 P (1 at 2.19 and 2 at 2.20 Å) and 1 Cu at 2.28 Å.", "Formation energy: −0.198 eV per atom, from fcc Cu (space group Fm-3m) and black P (space group Cmce; measured enthalpies start from red P or else from white P, which lies higher).", "Magnetism: no moments.", "r²SCAN had relaxed the crystal to 15.98 Å³ per atom.", "Band gap (PBE0): 2.20 eV, indirect, from a point near k = (0, 0.33, 0) to a point near k = (0.07, 0, 0.19). The least direct gap is 2.26 eV, at a point near k = (0.01, 0, 0.18). On this structure r²SCAN's gap is 1.02 eV, and its least direct gap is 1.05 eV. Here k is in the reciprocal axes of the conventional cell."]}, "run_times": {"this_calculation": ["r²SCAN single point, 4 runs (12 atoms): from 5 s (30 k-points) to 20 s (240 k-points) on 4 vCPUs, summing to 50 s.", "r²SCAN relaxation (12 atoms, 48 k-points, 6 steps): 10 s on 4 vCPUs (Intel Xeon).", "PBE0 relaxation (12 atoms, 30 k-points, 6 steps): 29 s on 16 vCPUs (AMD EPYC).", "r²SCAN single point with band energies (12 atoms, 48 k-points, bands at 122 k-points): 9 s on 16 vCPUs (Intel Xeon).", "r²SCAN single point with band energies, 3 runs (12 atoms, 48 k-points): from 6 s (bands at 11 k-points) to 11 s (bands at 59 k-points) on 4 vCPUs (AMD EPYC), summing to 26 s.", "PBE0 single point with band energies (12 atoms, 80 k-points, bands at 8 k-points): 66 s on 16 vCPUs (Intel Xeon).", "Together these used 33 vCPU-minutes."]}}